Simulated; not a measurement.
{"formula": "Cs2TeO4", "space_group": "Pnma", "property": "band gap under pressure", "method": {"name": "r²SCAN, from cells of slightly less and more volume with the shape and atoms relaxed, at 0 K", "program": "dft", "known_error": "In our tests of r²SCAN on nine mostly stiff crystals without moments, the gap's dE/d ln V was on average 1.0 eV from the measured one and its dE/dP 7 meV per GPa, though a soft crystal's error per GPa can be many times that."}, "notes": ["The slopes leave out spin–orbit coupling, which can change them.", "The remaining notes are on the crystal's structure and ground state.", "The gap in r²SCAN is typically 20 to 30% too narrow, by our tests."], "caution": "The crystal's structure or ground state is in some doubt; see the notes after the results.", "values": {"gap_slope_with_pressure_meV_per_GPa": 75.7, "gap_slope_with_log_volume_eV": -1.56, "least_direct_gap_slope_with_log_volume_eV": -1.56, "hydrostatic_bulk_modulus_GPa": 20.6}, "structure": {"cell": {"a": 8.554, "b": 6.673, "c": 11.719}, "sites": [["Cs", "4c", 0.0028, 0.25, 0.2121], ["Cs", "4c", 0.3317, 0.25, 0.9169], ["Te", "4c", 0.2799, 0.25, 0.5791], ["O", "4c", 0.1946, 0.25, 0.4361], ["O", "4c", 0.4924, 0.25, 0.5733], ["O", "8d", 0.2099, 0.0271, 0.6534]], "relaxed_in": "r²SCAN", "starting_structure": "a calculated one from the Materials Project"}, "ground_state": {"method": "r²SCAN", "program": "dft", "energy_above_hull_meV_per_atom": 0, "band_gap_eV": 3.75, "band_gap_with_spin_orbit_eV": 3.75, "magnetic_order": "none"}, "notes_on_the_results": {"notes": ["With 2% less and more volume (steps of 0.02 in ln V), and the shape and atoms relaxed, the pressure changes by +0.44 and −0.39 GPa, which is a bulk modulus of 20.6 GPa. Each 1% of volume changes a by 0.27%, b by 0.46% and c by 0.27%.", "The r²SCAN gap changes by +31 meV when squeezed and by −31 meV when stretched, so dE/d ln V is −1.56 eV and dE/dP is 75.7 meV per GPa.", "The gap stays direct, so the least direct gap has nearly the same slope.", "The remaining notes are on the crystal's structure and ground state.", "Only estimates put some other structures of this formula higher, so one may still be lower. They rest partly on a stored DFT result in the DFT code's r²SCAN+rVV10, shifted by a fit to the scale of the DFT code's r²SCAN, and partly on a structure that a learned potential relaxed, and DFT didn't."]}, "run_times": {"this_property": ["r²SCAN relaxation in a fixed cell, 8 runs (28 atoms, 72 k-points): from 22 s (3 steps) to 51 s (5 steps) on 16 vCPUs (AMD EPYC), summing to 3.7 min.", "r²SCAN single point with band energies, 3 runs (28 atoms, 18 k-points, bands at 33 k-points): 13 to 20 s each on 16 vCPUs (AMD EPYC), summing to 49 s.", "Together these used 73 vCPU-minutes."]}}